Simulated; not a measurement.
{"formula": "Ba2Cr2OSe2F2", "space_group": "I4/mmm", "property": "plasma frequency and Fermi velocity", "method": {"name": "r²SCAN", "program": "The DFT code and BoltzTraP2 26.3.1", "known_error": "In our tests on 28 metals, its plasma frequencies missed the measured ones by 13% in the median and were mostly too high, most of all in the magnets Fe and FeSn, at 1.7 and 2.6 times the measured."}, "notes": ["BoltzTraP2 interpolated the bands from 554 irreducible k-points. The sums over the Fermi surface are at 300 K, without spin–orbit coupling. The plasma frequency is Drude's, unscreened. All electrons are taken to have one mean free path λ, which isn't calculated. Correlations that make electrons heavier are left out.", "These are the figures of the magnetic order that is given, and can change much with that order.", "The remaining notes are on the crystal's structure and ground state.", "Without a U, r²SCAN can turn an insulating oxide or halide with moments into a metal.", "r²SCAN can give a metal moments that are too large, or that the real one lacks, and can choose the wrong order.", "r²SCAN puts the magnetic metals Cr, Fe and Co too low in energy beside many of their compounds, so this crystal's energy above the hull may be too high."], "caution": "Some of these results are doubtful; see the notes after them.", "values": {"plasma_frequency_eV": 0.42, "rms_fermi_velocity_1e5_m_per_s": 1.36, "resistivity_times_mean_free_path_1e-16_ohm_m2": 425, "lowest_plasma_frequency_eV": 0.02, "highest_plasma_frequency_eV": 0.52, "resistivity_times_mean_free_path_along_best_axis_1e-16_ohm_m2": 284, "resistivity_times_mean_free_path_along_worst_axis_1e-16_ohm_m2": null}, "structure": {"cell": {"a": 4.17, "c": 20.024}, "sites": [["Ba", "4e", 0, 0, 0.1705], ["Cr", "4c", 0, 0.5, 0], ["O", "2a", 0, 0, 0], ["Se", "4e", 0, 0, 0.4099], ["F", "4d", 0, 0.5, 0.25]], "relaxed_in": "r²SCAN", "starting_structure": "a calculated one from the Open Quantum Materials Database"}, "ground_state": {"method": "r²SCAN", "program": "dft", "energy_above_hull_meV_per_atom": 52, "magnetic_order": "antiferromagnetic"}, "notes_on_the_results": {"notes": ["The plasma frequency is 0.52 eV in the ab plane and 0.02 along c, with a root mean square of 0.42. On their own k-mesh, these sums have 0.071 states per eV and atom at the Fermi level.", "The resistivity times λ is 284 × 10⁻¹⁶ Ω m² in the ab plane and 52000 along c, with a harmonic mean of 425. A product of over 999 isn't given as a value, since it is only rough, and the k-mesh's noise can make it far too low.", "A plasma frequency under 0.2 eV may be mostly the k-mesh's noise.", "In this method it has few carriers, whose number rests on a slight overlap of the bands, so these figures are only rough."]}, "run_times": {"this_property": ["r²SCAN single point with band energies, 5 runs (9 atoms, 576 k-points, spin-polarised): from 22 s (bands at 98 k-points) to 37 s (bands at 554 k-points) on 16 vCPUs (AMD EPYC), summing to 2.5 min.", "BoltzTraP2, band interpolation and Boltzmann transport, 3 runs (9 atoms, 4 bands): from 2 s (98 irreducible k-points) to 4 s (554 irreducible k-points) on 4 vCPUs (Intel Xeon), summing to 8 s.", "Together these used 41 vCPU-minutes."]}}